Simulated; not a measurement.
{"formula": "SrNb2O4", "space_group": "Pbcm", "property": "spin–orbit splittings at the band edges", "method": {"name": "r²SCAN with spin–orbit coupling", "program": "dft", "known_error": "In our tests on 11 semiconductors with no atom heavier than tellurium, r²SCAN's split-off energies were typically 5% under the measured ones (in Carrier and Wei, arXiv:cond-mat/0403409), while its gaps are usually too narrow, and its spin splittings have had only one test against measurement (Sakano et al., arXiv:1205.3005)."}, "notes": ["The bands, and so the gap, were made self-consistent with spin–orbit coupling, with no atom moved.", "The crystal has an inversion, which with time reversal keeps every level twofold, so no band's spins are split.", "Coordinates of k are in the reciprocal axes of the conventional cell.", "The remaining notes are on the crystal's structure and ground state.", "The gap in r²SCAN is typically 20 to 30% too narrow, by our tests."], "values": {"r²SCAN_gap_without_the_coupling_eV": 1.34, "r²SCAN_gap_with_the_coupling_eV": 1.34, "valence_top_at": "Γ", "conduction_bottom_at": "near k = (0, 0, 0.29)", "valence_spin_splitting_meV": 0, "valence_spin_splitting_coefficient_α_eV_Å": 0, "conduction_spin_splitting_meV": 0, "conduction_spin_splitting_coefficient_α_eV_Å": 0}, "structure": {"cell": {"a": 5.092, "b": 12.537, "c": 5.879}, "sites": [["Sr", "4d", 0.1987, 0.0036, 0.25], ["Nb", "4c", 0.3454, 0.25, 0], ["Nb", "4d", 0.1572, 0.7472, 0.25], ["O", "4d", 0.4876, 0.6461, 0.25], ["O", "4d", 0.4886, 0.8507, 0.25], ["O", "8e", 0.0093, 0.1445, 0.5044]], "relaxed_in": "r²SCAN", "starting_structure": "a calculated one from the Materials Project"}, "ground_state": {"method": "r²SCAN", "program": "dft", "energy_above_hull_meV_per_atom": 0, "magnetic_order": "none"}, "notes_on_the_results": {"notes": ["Without the coupling, neither edge is a threefold level that lies clear of the other bands, so no split-off energy is given."]}, "run_times": {"this_property": ["r²SCAN+SOC single point with band energies (28 atoms, 24 k-points, with a search for the band edges over many further k-points): 30 s on 16 vCPUs (AMD EPYC)."]}}